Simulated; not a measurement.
{"formula": "BaGeP", "space_group": "Pmma", "property": "optical response and colour of a metal", "method": {"name": "r²SCAN+rVV10", "program": "dft", "known_error": "In our tests on 21 metals, its reflectance near 633 nm missed the measured one by 4 percentage points in the median, but by 19 to 28 in copper, TiN and AuAl₂, and in an earlier test by 38 in VN."}, "notes": ["The spectrum is that of independent particles, without local fields or spin–orbit coupling. The free electrons' damping isn't calculated, but taken as 0.1 eV. The transitions between bands are smeared by 0.1 eV, and their lifetimes, which would smooth peaks and dips, are left out.", "A reflectance is a flat surface's at normal incidence, and the colour is that of its mirror reflection in daylight. They and ε are means over polarisations. The film is free-standing and has that mean ε, and the sunlight is AM1.5G. The sphere is far smaller than the wavelength, and a value for a range is a mean over photon energy. The dip is the lowest clear local minimum from 390 to 750 nm, and its place is only rough.", "The lowest plasmon is taken as the first energy at which ε₁ rises through zero with an ε₂ under 2, or under 5 if that zero is sharp. The strongest peak of energy loss can lie far higher. Over 8 eV ε₁ often grazes zero, so the plasmon can be many eV wide, and another zero could have counted. Its energy hasn't been tested against measurement."], "values": {"unscreened_plasma_energy_of_free_electrons_eV": 3.67, "least_unscreened_plasma_energy_over_polarisations_eV": 2.49, "polarisation_of_plasmon_and_onset": "along a", "lowest_plasmon_eV": 11.57, "interband_onset_eV": null, "reflectance_percent": {"450 nm": 27, "550 nm": 30, "633 nm": 31, "650 nm": 31}, "permittivity_at_633_nm": {"ε1": 5.5, "ε2": 7.5}, "dip_in_reflectance": {"wavelength_nm": 420, "reflectance_percent": 26}, "interband_ε2": {"0.5 eV": 5.1, "0.75 eV": 6.0, "1 eV": 7.5, "1.25 eV": 7.5, "1.5 eV": 6.2, "2 eV": 7.8, "3 eV": 6.0, "5 eV": 8.1}, "colour_CIELAB": {"L*": 62, "a*": -1, "b*": 5, "C*": 6}, "sunlight_absorbed_by_an_opaque_piece_percent": 60, "daylight_through_a_10_nm_film_percent": 48, "width_of_hyperbolic_range_eV": 0.0, "absorption_of_a_small_sphere_in_water_um2_per_um3": {"400 to 700 nm": 16, "700 to 1350 nm": 14}, "mean_interband_ε2_from_800_to_2500_nm": 6.6}, "structure": {"cell": {"a": 4.937, "b": 4.24, "c": 8.064}, "sites": [["Ba", "2e", 0.25, 0, 0.208], ["Ge", "2f", 0.25, 0.5, 0.5652], ["P", "2f", 0.25, 0.5, 0.8409]], "relaxed_in": "r²SCAN+rVV10", "starting_structure": "a calculated one from the Alexandria database"}, "ground_state": {"method": "r²SCAN+rVV10", "program": "dft", "energy_above_hull_meV_per_atom": 123, "magnetic_order": "none"}, "notes_on_the_results": {"notes": ["The free electrons' plasma energy is 3.67 eV (4.6 along a, 3.7 along b and 2.5 along c). The plasmon is given for light polarised along a, where the crystal conducts best. That polarisation's ε₁ first rises through zero at 2.00 eV, but with an ε₂ of 7.9 that is too damped to count as a plasmon. The lowest zero that is sharp, or has little loss, is the plasmon at 11.57 eV.", "Up to 8 eV, the mean ε₂ of the transitions between bands has local peaks of 8.2 at 1.1 eV, 8.4 at 2.1 eV, 8.6 at 3.6 eV and 9.1 at 5.4 eV. For light polarised along a, the ε₂ of the transitions between bands is already over 1 at 0.3 eV, the lowest energy that is looked at, so no onset is given. A clear window, in which it stays under 1 just above the plasmon, is looked for only where the plasmon lies under 5 eV.", "At 633 nm, by axis, ε is −0.21 + 8.0i along a, 3.1 + 2.0i along b and 14 + 12i along c. Depending on the polarisation, it reflects 39% along a, 12% along b and 42% along c, a contrast of 30 points.", "Between 0.5 and 5 eV, a small sphere of it in water absorbs with its most prominent peak at 1.19 eV, where its cross-section for each volume is 22 μm² per μm³ and ε is −3.2 + 2.4i for the polarisation that absorbs most. By 5 eV that cross-section has risen further, to 37. The sphere's plasmon needs ε₁ near −3.5 and a small ε₂.", "From 4.90 eV to 6.50 eV, ε₁ is negative for one polarisation and positive for another, and that is the widest of several such stretches. But to count as hyperbolic it has to be larger in size than ε₂ in both, and no such range is 0.05 eV wide. Within that stretch it comes nearest at 5.55 eV, where ε is 0.83 + 10i along a, 4.2 + 8.1i along b and −4.2 + 8.1i along c."]}, "run_times": {"this_property": ["r²SCAN+rVV10 single point with independent-particle optics (6 atoms, 378 k-points, 189-point k-mesh for the optics, 87 bands, k·p interpolation between the k-points): 69 s on 4 vCPUs (Intel Xeon)."]}}